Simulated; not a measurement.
{"formula": "Cs2Mn3Te4", "space_group": "Ibam", "property": "electric field gradients and quadrupole couplings", "method": {"name": "r²SCAN+rVV10", "program": "dft", "known_error": "In our tests on 74 crystals, none a known magnet or with a U, 83 quadrupole couplings lay typically 10% from the measured ones, but small ones can be far off, and in four salts with nearly degenerate d orbitals Fe's Mössbauer splittings were mostly 1.6 to 3 times too large."}, "notes": ["The gradients are for atoms at rest. Vzz is the tensor's principal value of largest size. A coupling is the size of eQVzz/h, for the isotope's tabulated quadrupole moment Q (Stone, IAEA, INDC(NDS)-0833, 2021). A site's number counts its element's sites in the structure's order.", "Spin–orbit coupling is left out, which can move the gradients at and beside Te. In our tests it moved some heavy elements' by next to nothing, and Bi's in Bi₂Se₃ by over half.", "The gradients are those of the magnetic state, whose order, uneven filling of the orbitals or slight distortion can give a site a gradient or an asymmetry that the structure's symmetry forbids. Where it makes a site's atoms differ, the largest is given. An NQR line leaves out the hyperfine field of that order, which would split it.", "The remaining notes are on the crystal's structure and ground state.", "Without a U, the gap in r²SCAN+rVV10 of a compound with moments on an open d shell can be several times too narrow.", "With spin–orbit coupling a gap in r²SCAN+rVV10 is usually too narrow, so it needn't be nearer the real one than the gap without.", "r²SCAN+rVV10 can choose the wrong magnetic order, or give one to a crystal that really has none."], "structure": {"cell": {"a": 6.39, "b": 12.702, "c": 15.402}, "sites": [["Cs", "8j", 0.2381, 0.3772, 0], ["Mn", "4a", 0, 0, 0.25], ["Mn", "8g", 0, 0.2552, 0.25], ["Te", "16k", 0.2376, 0.1286, 0.148]], "relaxed_in": "r²SCAN+rVV10", "starting_structure": "a measured one from the Crystallography Open Database"}, "values": {"sites": {"Cs": {"Vzz_1e21_V_per_m2": -2.88, "asymmetry": 0.42, "isotope": "133Cs", "quadrupole_coupling_size_MHz": 0.239, "highest_NQR_line_MHz": 0.05}, "Mn1": {"Vzz_1e21_V_per_m2": -1.1, "asymmetry": 0.65, "Vzz_axis": "along b", "isotope": "55Mn", "quadrupole_coupling_size_MHz": 8.76, "highest_NQR_line_MHz": 2.45}, "Mn2": {"Vzz_1e21_V_per_m2": -0.59, "asymmetry": 0.1, "Vzz_axis": "along a", "isotope": "55Mn", "quadrupole_coupling_size_MHz": 4.75, "highest_NQR_line_MHz": 1.42}, "Te": {"Vzz_1e21_V_per_m2": -10.3, "asymmetry": 0.27}}}, "ground_state": {"method": "r²SCAN+rVV10", "program": "dft", "energy_above_hull_meV_per_atom": 0, "magnetic_order": "antiferromagnetic"}, "notes_on_the_results": {"notes": ["By Löwdin's projections, Mn1's d orbitals hold 5.40 electrons, and dxy + dx²−y² − (dxz + dyz)/2 − dz² is −0.02, with z along the axis of Vzz; Mn2's d orbitals hold 5.45 electrons, and dxy + dx²−y² − (dxz + dyz)/2 − dz² is −0.01, with z along the axis of Vzz. These counts move charge from anions to cations, so they compare only between sites with like neighbours, and to about 0.03 electron. A positive imbalance makes Vzz more positive, but uneven p orbitals, which aren't counted, often outweigh it."]}, "run_times": {"this_property": ["r²SCAN+rVV10 single point with electric field gradients (18 atoms, 72 k-points, spin-polarised): 98 s on 16 vCPUs (AMD EPYC).", "r²SCAN+rVV10 single point (18 atoms, 72 k-points, spin-polarised): 76 s on 16 vCPUs (AMD EPYC).", "Together these used 46 vCPU-minutes."]}}